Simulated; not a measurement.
{"formula": "MgZn7Se8", "space_group": "F-43m", "property": "core-level shift in X-ray photoemission", "of": {"line": "Mg 2p", "reference": "magnesium, in space group 194"}, "method": {"name": "r²SCAN without spin–orbit coupling, with a core electron taken out of one atom in a supercell of 64 atoms, and the valence electrons relaxed (ΔSCF). Our own script subtracts the reference crystal's result", "program": "VASP 6.6.1, with our DFT code and pydefect 0.10.1 for a charged supercell's images", "known_error": "In our tests on 31 lines of mostly covalent crystals with a gap and no oxygen or halogen, it missed the measured shifts by 0.3 eV on average, usually too high, and by about 0.9 in diamond, AlN and ZnS, while in ionic oxides most shifts were about 1 eV too high."}, "notes": ["The hole leaves the supercell charged. The screening part includes a correction of +0.29 eV for its periodic images, with the electrons' permittivity of 6.1 that our DFT code gives in r²SCAN.", "Counted from the valence band's top, as the known error's measurements of such crystals are too, a shift tells as much of that top as of the atom's charge. Counted from the Fermi level, as most spectra are, the line would lie higher by up to that top's real distance from the conduction band. The top is r²SCAN's, whose error differs between kinds of state, so a small shift between two crystals with unlike tops may be the functional's.", "A positive shift is a higher binding energy than the reference's. The initial-state part is from the level's depth in the ground state, and the screening part is positive where the hole is screened less well than in the reference. Satellites, vibrations and surfaces are left out.", "The level's depth is from the crystal's own cell, and the screening part from two runs of the supercell with the same settings, with the hole and without. There the hole's atom is a species of its own, and the others may have softer PAW files.", "The reference was calculated at its measured structure.", "The remaining notes are on the crystal's structure and ground state.", "The gap in r²SCAN is typically 20 to 30% too narrow, by our tests."], "values": {"binding_energy_from_the_valence_band_top_eV": 49.3, "binding_energy_shift_eV": -0.2, "initial_state_part_eV": -1.38, "screening_part_eV": 1.18, "counted_from": "the valence band's top", "reference_counted_from": "the Fermi level"}, "structure": {"cell": {"a": 11.402}, "sites": [["Mg", "4a", 0, 0, 0], ["Zn", "4b", 0.5, 0.5, 0.5], ["Zn", "24g", 0, 0.25, 0.25], ["Se", "16e", 0.128, 0.128, 0.128], ["Se", "16e", 0.6251, 0.6251, 0.6251]], "relaxed_in": "r²SCAN", "starting_structure": "an ordered model of a disordered alloy, made by putting other elements into a structure from the Materials Project or the Crystallography Open Database and relaxing it with the learned potential PET-OMat"}, "ground_state": {"method": "r²SCAN", "program": "our DFT code", "energy_above_hull_meV_per_atom": 9, "magnetic_order": "none"}, "run_times": {"this_property": ["Our DFT code, r²SCAN DFPT permittivity and Born charges with their ground state (16 atoms, 4×4×4 k-mesh, further k-points of its own for the field's response): 38 s on 16 vCPUs (AMD EPYC).", "pydefect, image-charge correction: 2 s on 4 vCPUs (AMD EPYC).", "Its runs, timed or not, include those on its reference."]}}